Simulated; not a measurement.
{"formula": "Ca3Fe2Si3O12", "space_group": "Ia-3d", "property": "the thermal expansion, the Grüneisen parameter, and the volume and bulk modulus when warm", "method": {"name": "quasi-harmonic phonons, starting from the crystal as relaxed in r²SCAN+U (U = 2.5 eV on Fe)", "program": "The DFT code; the learned potential PET-OMat", "settings": {"functional": "PBEsol", "axes": false}, "run_in": "PBEsol", "by_quantity": ["bulk modulus: PBEsol, Reuss's bound at 300 K, on the crystal relaxed again in that", "Grüneisen parameter, linear thermal expansion: PBEsol, quasi-harmonic to first order, at 300 K, on the crystal relaxed again in that", "heat capacity: PBEsol, quasi-harmonic to first order, at constant pressure, with the electrons' part, if any, at 300 K, on the crystal relaxed again in that", "mean linear thermal expansion: PBEsol, quasi-harmonic to first order, on the crystal relaxed again in that"], "in_general": "Phonons at a few wavevectors are calculated with the crystal pulled and pushed, after relaxing it in the chosen functional. Grüneisen's relation gives the expansion, at the volume of 0 K. Further anharmonicity and magnetic disorder are left out. For 50 simple crystals at 300 K, PBEsol and r²SCAN were typically 5–10% off measurement, and one time in ten a quarter off (Adachi, 2009; Corruccini and Gniewek, 1961; others). The DFT code gives the forces and stresses. Our own scripts take the compliance and the phonons by finite differences, and sum over the modes. Learned potentials, on structures that they relaxed, usually guide the choice of wavevectors and swelling.", "caveats": ["Learned potentials only chose its wavevectors and screened its stability.", "This first-order formula was chosen here over the full quasi-harmonic one because it matched measured expansions better, and this crystal may have been among those compared."]}, "values": {"mean_linear_thermal_expansion_at_300_K_by_PBEsol_in_10⁻⁶/K": 8.9, "mean_linear_thermal_expansion_from_300_to_1000_K_by_PBEsol_in_10⁻⁶/K": 10.5, "mean_Grüneisen_parameter_at_300_K_by_PBEsol": 1.4, "thermal_pressure_coefficient_at_300_K_by_PBEsol_in_MPa/K": 3.79, "Reuss_bulk_modulus_at_300_K_by_PBEsol_in_GPa": "139.6 (and 147.0 at 0 K without vibrations)", "heat_capacity_at_constant_pressure_at_300_K_by_PBEsol_in_J/(K·mol_of_atoms)": 18.1, "volume_at_300_K_with_vibrations_by_PBEsol_in_Å³_per_atom": "11.06 (and 10.91 without them)", "mean_linear_thermal_expansion_at_300_K_in_the_full_quasi-harmonic_approximation_by_PBEsol_in_10⁻⁶/K": 9.2, "share_of_the_positive_part_of_the_expansion_at_300_K_that_modes_with_a_negative_Grüneisen_parameter_cancel_by_PBEsol_in_%": 0}, "structure": {"cell": {"a": 12.071}, "sites": [["Ca", "24c", 0.125, 0, 0.25], ["Fe", "16a", 0, 0, 0], ["Si", "24d", 0.375, 0, 0.25], ["O", "96h", 0.0395, 0.049, 0.6558]], "relaxed_in": "r²SCAN+U (U = 2.5 eV on Fe)", "starting_structure": "a measured one from the Crystallography Open Database"}, "notes_on_the_results": {"notes": ["Thermal expansion, quasi-harmonic to first order, in the DFT code with PBEsol, after relaxing the crystal again in that method, to 10.91 Å³ per atom. Its largest moment there is 3.81 μB, where r²SCAN+U gave 4.07. The phonons are frozen waves at one special wavevector, in a supercell of 160 atoms, with the crystal pulled and pushed by up to 0.8%. The wavevectors were chosen by the learned potential PET-OMat, which gives 9.2 × 10⁻⁶/K for the mean coefficient, on a structure that the potential relaxed and DFT didn't. In our tests on smaller cells such a set typically missed a denser one's mean coefficient by 1%, and one time in ten by 4%.", "At 300 K the mean linear coefficient is 8.9 × 10⁻⁶/K. The mean coefficient is 3.7 at 100 K, 7.2 at 200 K, 9.7 at 400 K, 10.2 at 500 K, 10.8 at 700 K, 11.1 at 1000 K and 11.2 at 1300 K, and averages 10.5 from 300 to 1000 K. The modes and the stiffness are kept as at 0 K, so a real crystal's coefficient usually rises further when hot.", "At 300 K the coefficient is the mean Grüneisen parameter, 1.40, times the heat capacity, 2.70 J/(K cm³), over three times the bulk modulus, 142.2 GPa by Reuss's bound, all at the volume that zero-point motion gives at 0 K. The first two multiply to the thermal pressure coefficient, by which the pressure rises at fixed volume: 3.79 MPa/K. The full quasi-harmonic approximation, which lets the crystal soften as it swells and here, as a simplification, takes each frequency as a straight line in the strain, gives 9.2 × 10⁻⁶/K, and in insulators tends to overshoot.", "The lowest third of the modes, at 194 cm⁻¹ on average and with 34% of their kinetic energy on O, have a Grüneisen parameter of 1.80, and add 4.9 × 10⁻⁶/K to the mean coefficient. For the middle third (351 cm⁻¹, 73% on O) those are 1.28 and 3.0, and for the highest (701 cm⁻¹, 73% on O) 0.77 and 1.0. In our test, a finer set of wavevectors typically moved such a parameter by under 0.1, but by up to 0.4, and a frequency by up to 6%. No mode at these wavevectors has a negative Grüneisen parameter.", "Zero-point motion changes the static crystal's volume by +0.85%, and warming to 300 K by a further +0.45%, which makes 11.06 Å³ per atom. That takes the bulk modulus from the static crystal's 147.0 GPa to 139.6. The heat capacity at 300 K is 17.9 J/(K·mol of atoms) at constant volume, and 18.1 at constant pressure.", "The calculated modes' frequencies follow, in cm⁻¹ at the volume of 0 K, with each one's Grüneisen parameter under an even pressure in brackets. At H: 6 × 103 (1.14), 106 (1.91), 107 (1.92), 2 × 111 (1.94), 2 × 111 (1.95), 3 × 149 (2.87), 3 × 149 (2.86), 4 × 155 (2.86), 3 × 179 (1.38), 2 × 179 (1.85), 3 × 179 (1.38), 2 × 180 (1.82), 186 (2.32), 187 (2.35), 3 × 188 (1.84), 3 × 188 (1.78), 3 × 194 (1.11), 3 × 194 (1.06), 6 × 209 (1.54), 2 × 227 (2.02), 2 × 229 (2.03), 229 (1.50), 230 (1.43), 237 (2.53), 238 (2.54), 3 × 246 (1.81), 3 × 247 (1.81), 6 × 261 (1.60), 3 × 265 (1.55), 3 × 266 (1.57), 2 × 273 (2.14), 2 × 273 (2.16), 275 (1.01), 276 (0.99), 3 × 281 (1.53), 3 × 281 (1.54), 3 × 288 (1.81), 3 × 289 (1.81), 3 × 306 (1.17), 3 × 307 (1.15), 2 × 309 (1.09), 2 × 309 (1.11), 312 (1.56), 312 (1.57), 6 × 323 (1.20), 3 × 334 (1.72), 3 × 335 (1.73), 2 × 346 (1.41), 2 × 347 (1.43), 6 × 353 (1.39), 2 × 355 (1.12), 3 × 386 (0.97), 3 × 386 (0.98), 3 × 387 (1.25), 3 × 388 (1.25), 3 × 431 (0.95), 3 × 432 (0.95), 2 × 435 (0.64), 2 × 436 (0.64), 453 (0.63), 454 (0.64), 6 × 463 (0.75), 3 × 469 (0.60), 3 × 470 (0.61), 3 × 504 (0.81), 3 × 504 (0.80), 2 × 512 (0.63), 2 × 514 (0.64), 524 (0.79), 524 (0.78), 6 × 540 (0.54), 6 × 563 (0.63), 2 × 776 (1.05), 2 × 778 (1.05), 6 × 784 (0.92), 2 × 791 (1.02), 2 × 792 (1.02), 6 × 801 (0.89), 6 × 808 (0.98), 3 × 812 (0.85), 3 × 813 (0.86), 814 (1.00), 815 (1.00), 6 × 859 (0.92), 886 (0.78), 891 (0.79), 3 × 922 (0.77), 3 × 924 (0.77).", "In DFT the crystal is stable at the wavevectors that were calculated, near the volume that zero-point motion gives it, and hasn't been tested elsewhere. It is stable throughout the zone in the learned potential PET-OMat, on a structure that the potential relaxed and DFT didn't. Left out are defects, melting and other changes of phase, and any anharmonicity beyond the modes' shift with strain. The spins keep their order at 0 K, so what its loss does to the volume, which makes Invar and other magnets shrink, is left out too."], "on_the_method": {"caveats": ["The wavevectors were chosen by the learned potential PET-OMat, which gives 9.2 × 10⁻⁶/K for the mean coefficient, on a structure that the potential relaxed and DFT didn't. In our tests on smaller cells such a set typically missed a denser one's mean coefficient by 1%, and one time in ten by 4%.", "For the middle third (351 cm⁻¹, 73% on O) those are 1.28 and 3.0, and for the highest (701 cm⁻¹, 73% on O) 0.77 and 1.0. In our test, a finer set of wavevectors typically moved such a parameter by under 0.1, but by up to 0.4, and a frequency by up to 6%."]}}, "run_times": {"this_calculation": ["PBEsol single point, 47 runs (160 atoms, spin-polarised): from 33 s (2×2×2 k-mesh) to 25 min (36 k-points) on 16 vCPUs, summing to 4.7 h.", "PBEsol relaxation (160 atoms, 3×3×3 k-mesh, spin-polarised, 6 steps): 4.4 min on 16 vCPUs (Intel Xeon).", "The learned potential PET-OMat, relaxation, and quasi-harmonic phonons in supercells (80-atom unit cell): 3.0 min on 16 vCPUs (AMD EPYC).", "Together these used 77 vCPU-hours."]}}